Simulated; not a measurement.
{"formula": "BaVO3", "space_group": "C222_1", "property": "band gap", "method": {"name": "HSE06, without phonons or spin–orbit coupling", "program": "dft", "known_error": "In our tests on seven magnetic oxides of Ti or V, HSE06's gap was 0.9 to 2.2 eV wider than the measured one."}, "notes": ["The least direct gap is taken within one spin.", "HSE06 can hold up moments and open a false gap in a compound that is really a metal, as many with one d electron or a mixed valence are.", "Coordinates of k are in the reciprocal axes of the conventional cell.", "The remaining notes are on the crystal's structure and ground state.", "r²SCAN+U can choose the wrong magnetic order, or give one to a crystal that really has none.", "A U can give moments to a compound with one d electron that really has none, as it does the metal SrVO₃, and VO₂, whose ions really pair."], "caution": "The crystal's structure or ground state is in some doubt; see the notes after the results.", "structure": {"cell": {"a": 5.722, "b": 9.78, "c": 13.829}, "sites": [["Ba", "4b", 0, 0.0028, 0.25], ["Ba", "8c", 0.0038, 0.3347, 0.4045], ["V", "4a", 0.0101, 0, 0], ["V", "8c", 0.0035, 0.3336, 0.6541], ["O", "4b", 0, 0.5197, 0.25], ["O", "8c", 0.0151, 0.1549, 0.5782], ["O", "8c", 0.2182, 0.2565, 0.7466], ["O", "8c", 0.2325, 0.4066, 0.9163], ["O", "8c", 0.243, 0.0855, 0.0793]], "relaxed_in": "r²SCAN+U (U = 1 eV on V)", "starting_structure": "a calculated one from the Alexandria database"}, "values": {"band_gap_eV": 2.12, "gap_type": "indirect", "valence_top_at": "zone-boundary point k = (0, 1, 0)", "conduction_bottom_at": "Γ", "least_direct_gap_eV": 2.31, "least_direct_gap_at": "zone-boundary point k = (0.5, 0.5, 0)", "sizes_of_the_largest_moments_within_atomic_spheres_μB": {"V": 0.82}}, "ground_state": {"method": "r²SCAN+U", "program": "dft", "energy_above_hull_meV_per_atom": 42, "band_gap_eV": 0.67, "magnetic_order": "ferromagnetic", "kind_of_order_is_decided_in_this_method": false}, "notes_on_the_results": {"notes": ["Both edges belong to the majority spin.", "The remaining notes are on the crystal's structure and ground state.", "The lowest calculated mixture of competing phases rests on the fitted energy of V, with which that metal's compounds are usually off by 0.1 eV for each of its atoms, and seldom by over 0.3. Alloys and other metal-rich compounds of V are left out in r²SCAN+U, and one of them might lower the mixture.", "The magnetic order is undecided, since the lowest states are too close to rank with confidence.", "The gap depends on the order: in r²SCAN+U and on the same k-points, another state, with opposed spins and no net moment, has a gap that is 0.32 eV wider."]}, "run_times": {"this_property": ["HSE06 single point (30 atoms, 32 k-points, spin-polarised): 2.9 min on 16 vCPUs (AMD EPYC)."]}}